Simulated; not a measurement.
{"formula": "La12CuIn3", "space_group": "P4/mmm", "property": "relaxed structure and formation energy", "method": {"name": "r²SCAN", "program": "dft", "known_error": "On alloys and other crystals with few anions or none in our tests, it missed measured formation enthalpies by 0.05 eV per atom and volumes by 1.5% on average. Its competing phases and elements may have used any of our builds. Put on one zero, their energies agreed within 0.13 meV per atom in nine of ten, but about one magnetic run in fifty ended in another state."}, "notes": ["The hull is built from a list of measured and predicted phases of these elements, in the same method. Most of those were relaxed by a learned potential and then loosely by DFT, which in a few left the potential's cell as it was.", "In our tests the cohesive energies of 22 transition metals missed by 0.4 eV per atom on average, and a compound carries its elements' errors in proportion.", "The states at the Fermi level are averaged over about 0.1 eV.", "A label such as La1 counts that element's sites, in the structure's order.", "The formation energy is relative to double hcp La, fcc Cu and tetragonal In.", "Our list of phases has no other structure of this formula, so none was compared."], "caution": "Some of these results are doubtful; see the notes after them.", "structure": {"cell": {"a": 5.074, "c": 19.832}, "sites": [["La", "1a", 0, 0, 0], ["La", "1b", 0, 0, 0.5], ["La", "2g", 0, 0, 0.2407], ["La", "4i", 0, 0.5, 0.1161], ["La", "4i", 0, 0.5, 0.372], ["Cu", "1c", 0.5, 0.5, 0], ["In", "1d", 0.5, 0.5, 0.5], ["In", "2h", 0.5, 0.5, 0.2435]], "relaxed_in": "r²SCAN", "before_relaxation": {"source": "a calculated one from the Alexandria database", "space_group": "P4/mmm", "cell": {"a": 5.061, "c": 19.935}, "sites": [["La", "1a", 0, 0, 0], ["La", "1b", 0, 0, 0.5], ["La", "2g", 0, 0, 0.2433], ["La", "4i", 0, 0.5, 0.1174], ["La", "4i", 0, 0.5, 0.3725], ["Cu", "1c", 0.5, 0.5, 0], ["In", "1d", 0.5, 0.5, 0.5], ["In", "2h", 0.5, 0.5, 0.2445]]}}, "values": {"formation_energy_eV_per_atom": -0.253, "energy_above_hull_meV_per_atom": 63, "cohesive_energy_eV_per_atom": 3.89, "band_gap_eV": 0.0, "states_at_fermi_level_per_eV_per_atom": 1.16, "unenhanced_sommerfeld_coefficient_mJ_per_K2_per_mol_of_atoms": 2.75, "density_g_per_cm3": 6.75, "volume_Å3_per_atom": 31.91, "magnetic_order": "ferrimagnetic", "kind_of_order_is_decided_in_this_method": false, "net_moment_μB_per_formula_unit": 0.54, "dimensions_of_bonding": 3, "is_polar": false, "nearest_neighbours_Å": {"La–Cu": 3.43, "La–La": 3.43, "La–In": 3.58}, "neighbours": {"La1": "8 La at 3.43 Å and 4 Cu at 3.59 Å [cuboctahedron]", "La2, La3 and La5": "4 In at 3.59 to 3.60 Å and 8 La at 3.54 to 3.63 Å [cuboctahedron]", "La4": "8 La (2 at 3.43, 2 at 3.54 and 4 at 3.59 Å), 2 Cu at 3.43 Å and 2 In at 3.58 Å [cuboctahedron]", "Cu": "12 La (8 at 3.43 and 4 at 3.59 Å) [cuboctahedron]", "In1 and In2": "12 La at 3.58 to 3.60 Å [cuboctahedron]"}, "lowest_mixture_of_other_formulas": [{"formula": "La3In", "space_group": "P6_3/mmc", "share_of_atoms": 0.75, "formation_energy_eV_per_atom": -0.392, "structure_is_by_analogy": true}, {"formula": "La2Cu", "space_group": "Pnma", "share_of_atoms": 0.188, "formation_energy_eV_per_atom": -0.115, "structure_is_by_analogy": true}, {"formula": "La", "share_of_atoms": 0.062}], "energy_above_that_mixture_meV_per_atom": 63}, "notes_on_the_results": {"notes": ["DFT reaches this structure both by itself and after a learned potential has taken the relaxation's first steps. No distortion of lower symmetry was looked for, except any that an order of spins or orbitals brings, so the crystal may be unstable against one.", "The La₃In in the mixture lies 6 meV per atom below a measured form, which is in space group Pm-3m (COD 1538828).", "The magnetic order is undecided, since the lowest states are too close to rank with confidence. DFT often gives a metal weak moments that the real one lacks, so this one's may not be real."]}, "run_times": {"relaxation_and_ground_state": ["The learned potential PET-MAD, first guess at the structure, which DFT may not use (16 atoms): 22 s on 4 vCPUs (AMD EPYC).", "r²SCAN single point, 5 runs (16 atoms): from 19 s (64 k-points, light settings) to 4.4 min (32 k-points, spin-polarised) on 4 vCPUs (Intel Xeon), summing to 11 min.", "r²SCAN single point, 18 runs (spin-polarised): from 20 s (16 atoms, 98 k-points, light settings) to 6.5 min (32 atoms, 49 k-points, light settings) on 16 vCPUs, summing to 38 min.", "r²SCAN relaxation, 2 runs (16 atoms, spin-polarised): 38 s (32 k-points, 2 steps) and 49 s (72 k-points, 5 steps) on 16 vCPUs (Intel Xeon).", "r²SCAN single point with band energies (16 atoms, 512 k-points, bands at 62 k-points, spin-polarised): 6.8 min on 16 vCPUs (Intel Xeon).", "Together these used 13 vCPU-hours."]}}